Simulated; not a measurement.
{"series": "Capture at the (-2/-3) level of v_Ga in wurtzite GaN, alone and with a neighbouring defect", "what_changes": "the neighbour", "about": "These values are gathered from the members' own records, and the series may have further members that aren't given here. A pair of members is compared in the methods that have both. The methods disagree on it if two put it in opposite orders, each by more than any stated margin, and it's otherwise too close to tell if one is within that margin. Signs are counted likewise. A percentage is null where the mean size is within the margin. Agreement between methods doesn't show that they're right.", "quantities": [{"quantity": "the level above the valence band, in eV", "methods_and_checks": ["DFT, in supercells of 120 to 224 sites, with the screened hybrid HSE06, r²SCAN with 1/ε∞ of exact exchange (DD-r²SCAN), the middle-range hybrid HISS and plain r²SCAN. Each has its own band edges and its own curves, along the line between the two charges' minima. A small v is a vacancy. HSE06's levels passed their lab check, missing 55 measured ones, mostly in Si, Ge and GaN, by 0.13 eV on average (10% of the gap), while HISS's and r²SCAN's failed it. HSE06's differences within a host missed by 0.14 eV, nearly their own mean size, its only three in oxides were about 0.4 eV too shallow, and no gate oxide or silicon nitride was checked."], "members": [{"member": "v_Ga", "HSE06": 2.21, "HISS": 2.64, "r²SCAN": 1.73}, {"member": "Be_Ga–v_Ga", "note": "Its own record has further notes.", "DD-r²SCAN": 2.45, "HISS": 2.6, "r²SCAN": 1.67}, {"member": "B_Ga–v_Ga", "note": "Its own record has further notes.", "HSE06": 2.29, "DD-r²SCAN": 2.58, "HISS": 2.74}, {"member": "v_Ga–F_i", "note": "-3 is never the stable charge. Its own record has further notes.", "HSE06": 2.98, "DD-r²SCAN": 2.91, "HISS": 3.28}, {"member": "Mg_Ga–v_Ga", "note": "Its own record has further notes.", "HSE06": 2.18, "DD-r²SCAN": 2.48, "HISS": 2.63, "r²SCAN": 1.69}, {"member": "Al_Ga–v_Ga", "HSE06": 2.2, "HISS": 2.64, "r²SCAN": 1.72}, {"member": "P_N–v_Ga", "note": "Its own record has further notes. It's outside the gap in r²SCAN.", "HSE06": 2.87, "DD-r²SCAN": 3.09, "HISS": 3.18, "r²SCAN": 2.44}, {"member": "Ca_Ga–v_Ga", "note": "-2 is never the stable charge. Its own record has further notes.", "HSE06": 2.05, "DD-r²SCAN": 2.34, "HISS": 2.48, "r²SCAN": 1.59}, {"member": "Sc_Ga–v_Ga", "note": "Its own record has further notes.", "HSE06": 2.16, "DD-r²SCAN": 2.46, "HISS": 2.6}, {"member": "Mn_Ga–v_Ga", "note": "Its own record has further notes.", "HSE06": 2.32, "DD-r²SCAN": 2.45, "HISS": 2.37}, {"member": "Fe_Ga–v_Ga", "note": "Its own record has further notes.", "HSE06": 2.21, "HISS": 2.64, "r²SCAN": 1.73}, {"member": "Zn_Ga–v_Ga", "note": "Its own record has further notes.", "HSE06": 2.22, "DD-r²SCAN": 2.52, "HISS": 2.67, "r²SCAN": 1.73}, {"member": "As_N–v_Ga", "note": "It's outside the gap in r²SCAN.", "HSE06": 3.0, "DD-r²SCAN": 3.21, "HISS": 3.29, "r²SCAN": 2.53}, {"member": "Cd_Ga–v_Ga", "note": "Its own record has further notes.", "HSE06": 2.11, "DD-r²SCAN": 2.41, "HISS": 2.56, "r²SCAN": 1.66}, {"member": "In_Ga–v_Ga", "HSE06": 2.25, "DD-r²SCAN": 2.55, "HISS": 2.68}]}, {"quantity": "the mean of the two charges' relaxation energies, in eV", "methods_and_checks": ["DFT, in supercells of 120 to 224 sites, with the screened hybrid HSE06, r²SCAN with 1/ε∞ of exact exchange (DD-r²SCAN), the middle-range hybrid HISS and plain r²SCAN. Each has its own band edges and its own curves, along the line between the two charges' minima. A small v is a vacancy. These missed their lab check: 20 in HSE06, mostly in GaN, were too large by 0.17 eV on average (53% of their mean), as an offset and not a factor, though changes within a host were good to 28%."], "members": [{"member": "v_Ga", "HSE06": 0.6, "DD-r²SCAN": 0.64, "HISS": 0.72, "r²SCAN": 0.4}, {"member": "Be_Ga–v_Ga", "note": "Its own record has further notes.", "HSE06": 0.59, "DD-r²SCAN": 0.63, "HISS": 0.72, "r²SCAN": 0.41}, {"member": "B_Ga–v_Ga", "note": "Its own record has further notes.", "HSE06": 0.68, "DD-r²SCAN": 0.74, "HISS": 0.82, "r²SCAN": 0.49}, {"member": "v_Ga–F_i", "note": "-3 is never the stable charge. Its own record has further notes. HSE06's, DD-r²SCAN's, HISS's and r²SCAN's rest on an extended curve.", "HSE06": 3.18, "DD-r²SCAN": 3.33, "HISS": 3.89}, {"member": "Mg_Ga–v_Ga", "note": "Its own record has further notes.", "HSE06": 0.61, "DD-r²SCAN": 0.64, "HISS": 0.73, "r²SCAN": 0.43}, {"member": "Al_Ga–v_Ga", "HSE06": 0.6, "DD-r²SCAN": 0.64, "HISS": 0.72, "r²SCAN": 0.42}, {"member": "P_N–v_Ga", "note": "Its own record has further notes.", "HSE06": 0.48, "DD-r²SCAN": 0.5, "HISS": 0.56, "r²SCAN": 0.42}, {"member": "Ca_Ga–v_Ga", "note": "-2 is never the stable charge. Its own record has further notes.", "HSE06": 0.56, "DD-r²SCAN": 0.61, "HISS": 0.71, "r²SCAN": 0.38}, {"member": "Sc_Ga–v_Ga", "note": "Its own record has further notes.", "HSE06": 0.61, "DD-r²SCAN": 0.65, "HISS": 0.72, "r²SCAN": 0.44}, {"member": "Mn_Ga–v_Ga", "note": "Its own record has further notes.", "HSE06": 0.66, "DD-r²SCAN": 0.64, "HISS": 0.67, "r²SCAN": 0.58}, {"member": "Fe_Ga–v_Ga", "note": "Its own record has further notes.", "HSE06": 0.6, "DD-r²SCAN": 0.64, "HISS": 0.72, "r²SCAN": 0.42}, {"member": "Zn_Ga–v_Ga", "note": "Its own record has further notes.", "HSE06": 0.6, "DD-r²SCAN": 0.64, "HISS": 0.72, "r²SCAN": 0.44}, {"member": "As_N–v_Ga", "HSE06": 0.5, "DD-r²SCAN": 0.51, "HISS": 0.56, "r²SCAN": 0.43}, {"member": "Cd_Ga–v_Ga", "note": "Its own record has further notes.", "HSE06": 0.58, "DD-r²SCAN": 0.63, "HISS": 0.71, "r²SCAN": 0.4}, {"member": "In_Ga–v_Ga", "HSE06": 0.57, "DD-r²SCAN": 0.61, "HISS": 0.68}]}, {"quantity": "the classical barrier to capturing an electron, in eV, where the level is in the gap and the curves give one under 2.5", "methods_and_checks": ["DFT, in supercells of 120 to 224 sites, with the screened hybrid HSE06, r²SCAN with 1/ε∞ of exact exchange (DD-r²SCAN), the middle-range hybrid HISS and plain r²SCAN. Each has its own band edges and its own curves, along the line between the two charges' minima. A small v is a vacancy. These missed their lab check: half of 16 in HSE06 were 0.12 to 2.3 eV where the measured activation energy is under 0.09, so a high one doesn't show that the real capture is slow."], "members": [{"member": "v_Ga", "HSE06": 0.05, "DD-r²SCAN": 0.09, "r²SCAN": 0.01}, {"member": "Be_Ga–v_Ga", "note": "Its own record has further notes. HSE06's and r²SCAN's rest on an extended curve.", "HSE06": 0.07, "r²SCAN": 0.03}, {"member": "B_Ga–v_Ga", "note": "Its own record has further notes.", "HSE06": 0.01, "DD-r²SCAN": 0.04, "HISS": 0.07, "r²SCAN": 0.0}, {"member": "v_Ga–F_i", "note": "-3 is never the stable charge. Its own record has further notes."}, {"member": "Mg_Ga–v_Ga", "note": "Its own record has further notes. HSE06's and r²SCAN's rest on an extended curve.", "HSE06": 0.05, "r²SCAN": 0.02}, {"member": "Al_Ga–v_Ga", "HSE06": 0.05, "DD-r²SCAN": 0.09, "r²SCAN": 0.01}, {"member": "P_N–v_Ga", "note": "Its own record has further notes.", "HSE06": 0.01, "DD-r²SCAN": 0.0, "HISS": 0.04}, {"member": "Ca_Ga–v_Ga", "note": "-2 is never the stable charge. Its own record has further notes. HSE06's, HISS's and r²SCAN's rest on an extended curve.", "r²SCAN": 0.07}, {"member": "Sc_Ga–v_Ga", "note": "Its own record has further notes.", "HSE06": 0.06, "r²SCAN": 0.01}, {"member": "Mn_Ga–v_Ga", "note": "Its own record has further notes.", "HSE06": 0.01, "r²SCAN": 0.07}, {"member": "Fe_Ga–v_Ga", "note": "Its own record has further notes.", "HSE06": 0.04, "DD-r²SCAN": 0.09, "r²SCAN": 0.01}, {"member": "Zn_Ga–v_Ga", "note": "Its own record has further notes. HSE06's and r²SCAN's rest on an extended curve.", "HSE06": 0.05, "DD-r²SCAN": 0.09, "r²SCAN": 0.01}, {"member": "As_N–v_Ga", "HSE06": 0.04, "DD-r²SCAN": 0.0, "HISS": 0.02}, {"member": "Cd_Ga–v_Ga", "note": "Its own record has further notes. HSE06's and r²SCAN's rest on an extended curve.", "HSE06": 0.08, "r²SCAN": 0.03}, {"member": "In_Ga–v_Ga", "HSE06": 0.05, "DD-r²SCAN": 0.09, "r²SCAN": 0.01}]}, {"quantity": "the classical barrier to capturing a hole, in eV, where the level is in the gap and the curves give one under 2.5", "methods_and_checks": ["DFT, in supercells of 120 to 224 sites, with the screened hybrid HSE06, r²SCAN with 1/ε∞ of exact exchange (DD-r²SCAN), the middle-range hybrid HISS and plain r²SCAN. Each has its own band edges and its own curves, along the line between the two charges' minima. A small v is a vacancy. These missed their lab check: half of 16 in HSE06 were 0.12 to 2.3 eV where the measured activation energy is under 0.09, so a high one doesn't show that the real capture is slow."], "members": [{"member": "v_Ga", "note": "HSE06's, DD-r²SCAN's and HISS's rest on an extended curve."}, {"member": "Be_Ga–v_Ga", "note": "Its own record has further notes. HSE06's is 1.3 to 2.0, by where the extension begins. DD-r²SCAN's and HISS's rest on an extended curve."}, {"member": "B_Ga–v_Ga", "note": "Its own record has further notes. HSE06's, DD-r²SCAN's and HISS's rest on an extended curve."}, {"member": "v_Ga–F_i", "note": "-3 is never the stable charge. Its own record has further notes. HSE06's is not found, as the level stops moving.", "HISS": 0.04}, {"member": "Mg_Ga–v_Ga", "note": "Its own record has further notes. HSE06's, DD-r²SCAN's, HISS's and r²SCAN's rest on an extended curve."}, {"member": "Al_Ga–v_Ga", "note": "HSE06's, DD-r²SCAN's and HISS's rest on an extended curve."}, {"member": "P_N–v_Ga", "note": "Its own record has further notes. HSE06's is over 2.5."}, {"member": "Ca_Ga–v_Ga", "note": "-2 is never the stable charge. Its own record has further notes. HSE06's, DD-r²SCAN's, HISS's and r²SCAN's rest on an extended curve."}, {"member": "Sc_Ga–v_Ga", "note": "Its own record has further notes. HSE06's is 1.1 to 2.1, by where the extension begins. DD-r²SCAN's and HISS's rest on an extended curve. In HSE06 the range of the hole's barrier includes an extension from a point at which two orbitals seem to mix, which tends to be too high."}, {"member": "Mn_Ga–v_Ga", "note": "Its own record has further notes. HSE06's, DD-r²SCAN's and HISS's rest on an extended curve."}, {"member": "Fe_Ga–v_Ga", "note": "Its own record has further notes. HSE06's is 1.2 to over 2.5, by where the extension begins. DD-r²SCAN's, HISS's and r²SCAN's rest on an extended curve. In HSE06 the range of the hole's barrier includes an extension from a point at which two orbitals seem to mix, which tends to be too high."}, {"member": "Zn_Ga–v_Ga", "note": "Its own record has further notes. HSE06's, DD-r²SCAN's, HISS's and r²SCAN's rest on an extended curve."}, {"member": "As_N–v_Ga", "note": "HSE06's is over 2.5."}, {"member": "Cd_Ga–v_Ga", "note": "Its own record has further notes. HSE06's is 1.1 to 2.1, by where the extension begins. DD-r²SCAN's, HISS's and r²SCAN's rest on an extended curve. In HSE06 the range of the hole's barrier includes an extension from a point at which two orbitals seem to mix, which tends to be too high."}, {"member": "In_Ga–v_Ga", "note": "HSE06's, DD-r²SCAN's and HISS's rest on an extended curve."}]}]}